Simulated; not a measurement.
{"formula": "Cd3ZnTe4", "space_group": "I-42m", "property": "point defect", "of": {"defect": "Te on Cd's site", "site": ["Cd", "4d", 0, 0.5, 0.25]}, "method": {"name": "r²SCAN+rVV10 supercell at one k-point, searched from several starting structures in PBEsol, corrected for its size, and set against HSE06's band edges", "program": "VASP 6.6.1, with our DFT code for the band edges and the permittivity, and pydefect 0.10.1 for the correction", "known_error": "This sort of defect wasn't checked systematically, but donors' levels deeper than 0.1 eV were 0.4 eV from measured ones on average, and anion vacancies' 0.6 eV; formation energies were 0.5 eV off for Schottky and Frenkel pairs, nearly all in halides, and a like calculation of neutral oxygen vacancies was 0.8 eV off."}, "notes": ["Charges from +4 to −2 were calculated, in a supercell of 48 atoms whose images lie 12.0 Å apart. There, at one mean-value k-point, away from Γ, VASP relaxed 25 defect structures with PBEsol, and then, with r²SCAN+rVV10, the best at each charge that the defect held. A relaxation stops, often at its first step in the second functional, once it is predicted to gain under 4 meV more in the first or 8 meV in the second, and that gain is counted. One that runs out of steps may have up to 50 meV left. The size correction (after Kumagai and Oba) uses a static permittivity of 10.4 to 10.5 by axis. Of two sites it is on the one that is lowest at a charge of +4, by 0.01 eV in PBEsol. Its other charges were started only there, and on another site its levels may differ.", "The remaining notes are on the crystal's structure and ground state.", "The gap in r²SCAN+rVV10 is typically 20 to 30% too narrow, by our tests.", "With spin–orbit coupling a gap in r²SCAN+rVV10 is usually too narrow, so it needn't be nearer the real one than the gap without."], "caution": "Some of these results are doubtful; see the notes after them.", "structure": {"cell": {"a": 6.409, "c": 12.79}, "sites": [["Cd", "2a", 0, 0, 0], ["Cd", "4d", 0, 0.5, 0.25], ["Zn", "2b", 0, 0, 0.5], ["Te", "8i", 0.2377, 0.2377, 0.3803]], "relaxed_in": "r²SCAN+rVV10", "starting_structure": "a calculated one from the Alexandria database"}, "values": {"host_band_gap_eV": 1.71, "stable_charges": [2, 1, 0, -1, -2], "transition_levels": [{"charges": "+2/+1", "above_valence_band_eV": 0.13, "below_conduction_band_eV": 1.58}, {"charges": "+1/0", "above_valence_band_eV": 0.48, "below_conduction_band_eV": 1.23}, {"charges": "0/-1", "above_valence_band_eV": 1.37, "below_conduction_band_eV": 0.34}, {"charges": "-1/-2", "above_valence_band_eV": 1.5, "below_conduction_band_eV": 0.21}], "formation_energy_with_fermi_level_at_valence_band_top_eV": {"+2": 0.92, "+1": 1.05, "0": 1.53, "-1": 2.9, "-2": 4.4}, "formation_energy_with_fermi_level_in_mid_gap_eV": 1.53, "growth_for_these_energies": {"favours_the_defect": "most", "chemical_potentials_from_elements_at_0_K_eV": {"Te": 0.0, "Cd": -1.03}, "in_equilibrium_with": ["elemental Te", "solid ZnTe from the Materials Project"]}, "opposite_growth": {"chemical_potentials_from_elements_at_0_K_eV": {"Te": -1.03, "Cd": 0.0}, "in_equilibrium_with": ["elemental Cd", "solid ZnTe from the Materials Project"], "adds_to_formation_energy_eV": 2.07}, "unpaired_electrons": {"+2": 0, "+1": 1, "0": 0, "-1": 1, "-2": 0}, "capture_of_a_carrier": {"charge_before": 1, "captures": "electron", "zero_phonon_line_eV": 1.23, "relaxation_energy_eV": 0.43, "mean_phonon_energy_meV": 14, "huang_rhys_factor": 30.2, "classical_barrier_to_nonradiative_capture_eV": 0.38, "emission_peak_if_radiative_eV": 0.81, "emission_width_at_300_K_eV": 0.35}}, "ground_state": {"method": "r²SCAN+rVV10", "program": "our DFT code", "energy_above_hull_meV_per_atom": 4, "magnetic_order": "none"}, "notes_on_the_results": {"notes": ["Aligned by the mean electrostatic potential, HSE06's valence-band top lies 0.23 eV below r²SCAN+rVV10's, and its conduction-band bottom 0.19 eV above r²SCAN+rVV10's, whose gap is 1.29 eV with the supercell's settings. These values leave out spin–orbit coupling, which narrows the ground state's gap by 0.27 eV. Unless it is said below, a deep level stays put while those edges move, so its depth changes by that edge's shift.", "At a charge of +2, it has 4 Te at 2.95 to 2.98 Å, where Cd had 4 Te at 2.81 Å. At a charge of +1, with one unpaired electron and 84% of the atoms' spin on two Te, it has 4 Te at 2.93 to 3.37 Å, where Cd had 4 Te at 2.81 Å, and lies 0.6 Å off the site. At a charge of 0, it has 3 Te at 2.91 to 2.95 Å, where Cd had 4 Te at 2.81 Å (of which 1 Te is now 3.69 Å away), and lies 1.0 Å off the site. At a charge of −1, with one unpaired electron and 74% of the atoms' spin on two Te, it has 3 Te at 2.82 to 3.28 Å and 1 Cd at 3.01 Å, where Cd had 4 Te at 2.81 Å (of which 1 Te is now 3.71 Å away), and lies 1.4 Å off the site, and one Te atom has moved 1.0 Å away from the defect's site. At a charge of −2, it has 2 Te at 2.79 to 3.11 Å and 1 Cd at 2.83 Å, where Cd had 4 Te at 2.81 Å (of which 2 Te are now 3.72 to 3.78 Å away), and lies 1.7 Å off the site, and one Te atom has moved 1.2 Å away from the defect's site.", "These energies put the crystal 4 meV per atom above its competing phases of other formulas, which is within the functional's error, so it is taken as level with them, which narrows the chemical potentials' range or fixes them.", "At a charge of +1 the defect can capture an electron from the conduction-band bottom, which frees 1.23 eV. The atoms then move, by 6.0 amu^½ Å in mass-weighted distance, and give 0.43 eV to phonons, so the emission peaks at 0.81 eV. Of that relaxation, 0.06 eV is the correction for the cell's size, mostly for the ions' polarisation beyond it. The motion and its forces are only those within the cell. By the forces that set off that motion, the phonons' mean energy is 14 meV, and so the Huang–Rhys factor is 30. That makes the band 0.18 eV wide at half its height in the cold, and 0.35 eV at 300 K. The two states' parabolas cross 0.38 eV up, which is the classical barrier to capture without light. Any error in HSE06's gap passes into these energies. Stiff modes rule the phonons' mean energy, so the Huang–Rhys factor is a lower bound. In our tests in GaN, this method's emission peaks were 0.15 to 0.9 eV too low.", "That near the valence-band top, and at so high a charge, (+2/+1) may not lie in the gap at all, given the error of the correction for the cell's size. That near the conduction-band bottom, and at so high a charge, (−1/−2) may not lie in the gap at all, given the error of the correction for the cell's size.", "The level (+2/+1) lies inside r²SCAN's own valence band, and would leave the gap if it moved with that edge to HSE06's. The charge −1 is stable by only 0.06 eV, which is within this method's error, so it may not be stable at all. Places off the site weren't searched at a charge of +4, and so small an ion may lie lower at one. Only the nearest neighbours are listed, so longer bonds may be left out."]}, "run_times": {"this_property": ["Our DFT code, r²SCAN single point, 2 runs (8 atoms): 5 s (32 k-points) and 12 s (147 k-points) on 4 vCPUs (Intel Xeon).", "Our DFT code, r²SCAN single point with band energies, 3 runs (8 atoms): from 6 s (32 k-points, bands at 3 k-points) to 19 s (32 k-points, bands at 39 k-points) on 4 vCPUs, summing to 40 s.", "Our DFT code, HSE06 single point (8 atoms, 75 k-points): 46 s on 16 vCPUs (Intel Xeon).", "Our DFT code, r²SCAN DFPT Γ-point phonons, permittivity and Born charges with their ground state (8 atoms, 5×5×5 k-mesh, 7×7×7 k-mesh for the density and further k-points of its own for the field's response): 4.1 min on 4 vCPUs (Intel Xeon 6975P-C).", "pydefect, finite-size charge corrections, 25 runs: 2 to 3 s each on 4 vCPUs, summing to 59 s.", "Its runs, timed or not, include those on the perfect crystal, and any on an element, but not those behind its hull of competing phases."]}}